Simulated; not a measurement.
{"formula": "Sr12Sn4N3", "space_group": "P4/mmm", "property": "relaxed structure and formation energy", "method": {"name": "r²SCAN", "program": "dft", "known_error": "On alloys and other crystals with few anions or none in our tests, it missed measured formation enthalpies by 0.05 eV per atom and volumes by 1.5% on average. Its competing phases and elements may have used any of our builds. Put on one zero, their energies agreed within 0.13 meV per atom in nine of ten, but about one magnetic run in fifty ended in another state."}, "notes": ["A learned potential took the relaxation's first steps, and DFT finished it. No distortion of lower symmetry was looked for, except any that an order of spins or orbitals brings, so the crystal may be unstable against one.", "The values with spin–orbit coupling rest on a further run, with no atom moved and the spins started along c. All the others leave it out.", "The hull is built from a list of measured and predicted phases of these elements, in the same method. Most of those were relaxed by a learned potential and then loosely by DFT, which in a few left the potential's cell as it was.", "The states at the Fermi level are averaged over about 0.1 eV.", "A label such as Sr1 counts that element's sites, in the structure's order.", "The formation energy is relative to fcc Sr (ferromagnetic in r²SCAN, unlike the real metal; the moments lower that metal by about 8 meV per Sr atom), grey Sn and N₂ molecules.", "Our list of phases has no other structure of this formula, so none was compared.", "The relaxed crystal is itself among the listed phases, one from the Materials Project.", "r²SCAN can give a metal moments that are too large, or that the real one lacks, and can choose the wrong order."], "caution": "Some of these results are doubtful; see the notes after them.", "structure": {"cell": {"a": 5.246, "c": 21.16}, "sites": [["Sr", "2e", 0, 0.5, 0.5], ["Sr", "2f", 0, 0.5, 0], ["Sr", "2g", 0, 0, 0.1225], ["Sr", "2g", 0, 0, 0.3629], ["Sr", "4i", 0, 0.5, 0.2454], ["Sn", "2h", 0.5, 0.5, 0.1246], ["Sn", "2h", 0.5, 0.5, 0.3832], ["N", "1a", 0, 0, 0], ["N", "2g", 0, 0, 0.2497]], "relaxed_in": "r²SCAN", "before_relaxation": {"source": "a calculated one from the Materials Project", "space_group": "P4/mmm", "cell": {"a": 5.251, "c": 21.191}, "sites": [["Sr", "2e", 0, 0.5, 0.5], ["Sr", "2f", 0, 0.5, 0], ["Sr", "2g", 0, 0, 0.1225], ["Sr", "2g", 0, 0, 0.3632], ["Sr", "4i", 0, 0.5, 0.245], ["Sn", "2h", 0.5, 0.5, 0.125], ["Sn", "2h", 0.5, 0.5, 0.3833], ["N", "1a", 0, 0, 0], ["N", "2g", 0, 0, 0.25]]}}, "values": {"formation_energy_eV_per_atom": -0.752, "energy_above_hull_meV_per_atom": 38, "cohesive_energy_eV_per_atom": 3.33, "band_gap_eV": 0.0, "states_at_fermi_level_per_eV_per_atom": 0.56, "unenhanced_sommerfeld_coefficient_mJ_per_K2_per_mol_of_atoms": 1.31, "density_g_per_cm3": 4.47, "volume_Å3_per_atom": 30.65, "magnetic_order": "ferromagnetic", "kind_of_order_is_decided_in_this_method": false, "net_moment_μB_per_formula_unit": 1.3, "formation_energy_with_spin_orbit_eV_per_atom": -0.754, "band_gap_with_spin_orbit_eV": 0.0, "dimensions_of_bonding": 3, "is_polar": false, "nearest_neighbours_Å": {"Sr–N": 2.4, "Sr–Sn": 3.6}, "neighbours": {"Sr1": "4 Sn at 3.60 Å and 8 Sr (4 at 3.71 and 4 at 3.91 Å)", "Sr2, Sr3 and Sr5": "2 N at 2.59 to 2.69 Å (176 to 180° apart), 8 Sr at 3.61 to 3.71 Å and 4 Sn at 3.66 to 3.92 Å", "Sr4": "1 N at 2.40 Å, 8 Sr (4 at 3.61 and 4 at 3.91 Å) and 4 Sn at 3.73 Å", "Sn1": "12 Sr (4 at 3.66, 4 at 3.71 and 4 at 3.72 Å) [cuboctahedron]", "Sn2": "12 Sr (4 at 3.60, 4 at 3.73 and 4 at 3.92 Å) [cuboctahedron]", "N1 and N2": "6 Sr at 2.40 to 2.69 Å [NSr₆ octahedron, uneven bonds]"}, "lowest_mixture_of_other_formulas": [{"formula": "Sr9Sn3N2", "space_group": "P-3m1", "share_of_atoms": 0.737, "formation_energy_eV_per_atom": -0.791, "structure_is_from": "Alexandria"}, {"formula": "Sr7Sn3N2", "space_group": "Pmna", "share_of_atoms": 0.21, "formation_energy_eV_per_atom": -0.811, "structure_is_from": "OQMD"}, {"formula": "Sr2N", "space_group": "R-3m", "share_of_atoms": 0.053, "formation_energy_eV_per_atom": -0.683, "structure_is_from": "the Materials Project"}], "energy_above_that_mixture_meV_per_atom": 38}, "notes_on_the_results": {"notes": ["The magnetic order is undecided, since the lowest states are too close to rank with confidence.", "Its states at the Fermi level have no value with spin–orbit coupling, since the ground state and the further runs with it and without it don't all have the same net moment, which may or may not be the coupling's doing."]}, "run_times": {"relaxation_and_ground_state": ["r²SCAN single point, 2 runs (19 atoms): 20 s (98 k-points, light settings) and 23 s (18 k-points, spin-polarised) on 4 vCPUs (AMD EPYC).", "r²SCAN single point, 17 runs: from 12 s (19 atoms, 196 k-points) to 85 s (38 atoms, 64 k-points, spin-polarised, light settings) on 16 vCPUs (AMD EPYC), summing to 9.6 min.", "r²SCAN relaxation (19 atoms, 64 k-points, spin-polarised, 5 steps): 23 s on 16 vCPUs (AMD EPYC).", "r²SCAN single point with band energies (19 atoms, 196 k-points, bands at 62 k-points, spin-polarised): 46 s on 16 vCPUs (AMD EPYC).", "r²SCAN single point with density of states (19 atoms, 36 k-points, 288-point k-mesh for the density of states, spin-polarised): 41 s on 16 vCPUs (AMD EPYC).", "r²SCAN+SOC single point with density of states (19 atoms, 36 k-points, 288-point k-mesh for the density of states): 84 s on 16 vCPUs (AMD EPYC).", "Together these used 3.5 vCPU-hours."]}}